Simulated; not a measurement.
{"formula": "ThC", "space_group": "Fm-3m", "property": "relaxed structure and ground state", "method": {"name": "RPBE", "program": "dft", "in_general": "The crystal is relaxed with density functional theory in a plane-wave PAW code, using RPBE, a GGA functional, with spin. DFT starts from a learned potential's guess (PET-MAD or PET-OMat) where that lies near the starting structure, and from the starting structure too where the guess goes far. A few collinear magnetic orders are tried wherever a moment survives, and the relaxation keeps the starting symmetry unless such an order lowers it. All this is at 0 K, for perfectly ordered crystals, without zero-point energy, spin–orbit coupling, a Hubbard U or long-range dispersion forces."}, "notes": ["Thorium has no stable isotope, so this crystal is radioactive."], "values": {"volume_Å3_per_atom": 19.44, "density_g_per_cm3": 10.43, "formation_energy_eV_per_atom": -0.277, "band_gap_eV": 0.0, "magnetic_order": "none"}, "structure": {"cell": {"a": 5.377}, "sites": [["Th", "4a", 0, 0, 0], ["C", "4b", 0.5, 0.5, 0.5]], "relaxed_in": "RPBE", "starting_structure": "a calculated one from the Materials Project", "before_relaxation": {"space_group": "Fm-3m", "cell": {"a": 5.363}, "sites": [["Th", "4a", 0, 0, 0], ["C", "4b", 0.5, 0.5, 0.5]]}}, "notes_on_the_results": {"notes": ["Relaxed ThC: space group Fm-3m, 2 atoms in the primitive cell, 19.44 Å³ per atom, 10.43 g/cm³", "Neighbours: Th has 6 C at 2.69 Å and 12 Th at 3.80 Å [ThC₆ octahedron]. C has 6 Th at 2.69 Å.", "Formation energy: −0.277 eV per atom, from fcc Th (space group Fm-3m) and graphite (space group P6_3/mmc).", "Magnetism: no moments. No lower state came from starting with parallel spins.", "Band gap (RPBE): none, so it is a metal. The density of states at the Fermi level, averaged over about 0.1 eV, is 0.47 per eV per atom."]}, "run_times": {"this_calculation": ["RPBE single point, 4 runs (2 atoms): from 2 s (11×11×11 k-mesh, light settings) to 3 s (11×11×11 k-mesh, spin-polarised, light settings) on 4 vCPUs, summing to 11 s.", "RPBE relaxation, 2 runs (2 atoms): 4 s (14×14×14 k-mesh, 5 steps) and 5 s (5,488 k-points, 4 steps) on 4 vCPUs (AMD EPYC).", "RPBE single point with band energies (2 atoms, 10×10×10 k-mesh, bands at 177 k-points): 3 s on 4 vCPUs (AMD EPYC).", "Together these used 92 vCPU-seconds."]}}